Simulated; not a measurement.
{"formula": "KAgTiTe3", "space_group": "P2_1/m", "property": "orbital make-up of the electronic states", "method": {"name": "r²SCAN+rVV10, with Löwdin's projections of the states", "program": "our DFT code", "known_error": "In our tests on 61 crystals, our DFT code and VASP agreed within 0.05 eV on a centre and 1 point on a share nine times in ten, but another choice of orbitals often changes a share by 10 to 60% of itself, and typically moves a centre by 0.1 eV, or by 0.3 for an early metal's d and 0.7 for a metal's p."}, "notes": ["Our DFT code projects the states on free atoms' orbitals, made orthogonal by Löwdin's method, and our own script averages over energy, so counts and shares are approximate.", "A shell's centre is the mean energy of the middle 80% of its filled states, over all its element's atoms, and its marks are the means around their 10% and 90% points. Its count includes its share of the bonds, so a formally empty shell has one too.", "Energies are from the valence-band top, and states are counted down to −12 eV, or −17 for K 3p, Ti 3d, Te 5s and Te 5p. A shell may have gaps between its marks, so its centre is a mean and needn't be a level. Weight in a distant band can pull a mark far out, and the centre too.", "The shares of the highest filled and the lowest empty state are means over any states that are degenerate with them. Those within 0.3 eV can differ, since a flatter band nearby can outweigh that state.", "The rest of the states lies in shells that aren't named, such as most elements' outer s, or in no orbital, as between the atoms. Most metals' empty p shells aren't projected on, so their neighbours' counts and shares take in part of that weight.", "These states are calculated without spin–orbit coupling, which would split Te 5p, and could mix or swap the make-up of the band edges.", "The remaining notes are on the crystal's structure and ground state.", "r²SCAN+rVV10 puts Cu's and Ag's filled d levels too high, so such a compound's gap is typically 0.6 to 1.1 eV too narrow, and can close."], "values": {"filled_shells": {"K 3p": {"electrons_per_atom": 6.0, "centre_eV": -14.59, "lower_mark_eV": -14.7, "upper_mark_eV": -14.5}, "Ag 4d": {"electrons_per_atom": 9.9, "centre_eV": -4.88, "lower_mark_eV": -5.6, "upper_mark_eV": -3.2}, "Ti 3d": {"electrons_per_atom": 2.7, "centre_eV": -2.39, "lower_mark_eV": -5.6, "upper_mark_eV": -0.9}, "Te 5s": {"electrons_per_atom": 1.8, "centre_eV": -11.27, "lower_mark_eV": -11.9, "upper_mark_eV": -8.7}, "Te 5p": {"electrons_per_atom": 4.7, "centre_eV": -2.73, "lower_mark_eV": -4.9, "upper_mark_eV": -1.0}}, "shares_within_0.3_eV_of_the_valence_band_top_percent": {"Te 5p": 61, "Ti 3d": 32, "Ag 4d": 5, "the rest": 2}, "shares_within_0.3_eV_of_the_conduction_band_bottom_percent": {"Ti 3d": 83, "Te 5p": 10, "Te 5s": 1, "the rest": 6}, "shares_of_the_highest_filled_state_percent": {"Te 5p": 54, "Ti 3d": 41, "Ag 4d": 4, "the rest": 1}, "shares_of_the_lowest_empty_state_percent": {"Ti 3d": 85, "Te 5p": 5, "Te 5s": 1, "the rest": 9}}, "structure": {"cell": {"a": 8.59, "b": 4.081, "c": 10.514, "beta": 110.42}, "sites": [["K", "2e", 0.2547, 0.25, 0.2872], ["Ag", "2e", 0.0685, 0.25, 0.6021], ["Ti", "2e", 0.6981, 0.25, 0.1669], ["Te", "2e", 0.0957, 0.25, 0.8695], ["Te", "2e", 0.5464, 0.25, 0.8778], ["Te", "2e", 0.7209, 0.25, 0.4314]], "relaxed_in": "r²SCAN+rVV10", "starting_structure": "a calculated one, made by putting other elements into a structure from the Materials Project or the Crystallography Open Database and relaxing it with the learned potential PET-OMat"}, "ground_state": {"method": "r²SCAN+rVV10", "program": "our DFT code", "energy_above_hull_meV_per_atom": 7, "magnetic_order": "none"}, "notes_on_the_results": {"notes": ["The highest energy at which K 3p holds most of the states is −14.48 eV, and the next band begins 1.95 eV above that.", "The remaining notes are on the crystal's structure and ground state.", "Spin–orbit coupling takes the ground state's density of states at the Fermi level from 0.00 to 0.05 per eV per atom."]}, "run_times": {"this_property": ["Our DFT code, r²SCAN+rVV10 single point with density of states (12 atoms, 180 k-points, 588-point k-mesh for the density of states): 64 s on 16 vCPUs (Intel Xeon)."]}}